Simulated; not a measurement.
{"material": "amorphous As₂₈Se₇₂", "nominal_atomic_percent": {"As": 28.0, "Se": 72.0}, "how_its_cells_were_made": "A learned potential (a NEP) cooled 6 melts of about 100 atoms (starting temperature 1200 K) at 0.7 K/ps, under 0.3 GPa, and another, PET-MAD, annealed them. VASP, in r²SCAN+rVV10 without spin, then relaxed each glass's atoms and volume at 0 K. The melts were cooled under a load, which was chosen to bring six trial glasses near their measured densities. So fast a quench leaves more disorder than a real glass has, and the composition may really crystallise or unmix.", "cells": 6, "density": {"method": "The volume that VASP's r²SCAN+rVV10 gave after the learned potential's quench.", "known_error": "It was about 4% under the measured density in 32 chalcogenide glasses and films.", "g_per_cm3": 4.33}, "thermal_conductivity": {"method": "Calculated by the harmonic theory of Allen and Feldman, in r²SCAN+rVV10 without spin, by our plane-wave PAW DFT code. That relaxed each cell's atoms again at its volume, to 0.003 eV/Å, and found its force constants by perturbation theory, at 300 eV and Γ. They were interpolated to 4×4×4 wavevectors, with the long-ranged forces of the Born charges. Those forces are left out in cell 6, where the filled and empty levels at that k-point, which may be a defect's, lie within 0.5 eV, and the levels there are smeared by 0.05 eV. A mode's diffusivity sums its couplings to the others by the heat flux, and we gave that sum's delta function a Gaussian's standard deviation of 0.36 to 0.37 meV, which is four spacings of the lower half of the modes. The modes have Bose–Einstein statistics, and the structure is frozen at every temperature. Anharmonicity, the long free paths of sound waves, any electrons' heat and a film's interfaces are left out.", "known_error": "It usually reads low, and it failed its check on changes. For about 35 chalcogenide glasses and films at room temperature, it gave a median of about 0.75 of the measured value, and 0.6 to 1.15 for eight in ten. Most bulk selenides read about 0.7, as did Ge₂Sb₂Te₅, the best-measured film, while one laboratory's films and two Te-rich glasses mostly read high. It followed the changes among bulk Ge–Ga–Se glasses, but among like tellurides it did worse than assuming none. Other temperatures are unchecked, and many such glasses soften or crystallise below 600 K.", "numerical_tests": "In tests on about ten chalcogenide cells, another k-point moved the value at 300 K by up to 4%, and the recommended 500 eV by about 1% at most. Leaving out the Born charges' forces lowered it by 2 to 6%. VASP's force constants, with our own sum, gave 7% more in one cell. Twice the atoms moved GeSe₂'s by −1 ± 3%.", "cautions": ["Some of these results are doubtful; see the notes after them."], "at_300_k_w_per_m_k": 0.141, "its_standard_error_over_the_cells": 0.001, "by_cell_at_300_k_w_per_m_k": {"1": 0.14, "2": 0.144, "3": 0.137, "4": 0.14, "5": 0.139, "6": 0.144}, "thermal_diffusivity_at_300_k_mm2_per_s": 0.107, "by_temperature_w_per_m_k": {"100 K": 0.127, "150 K": 0.135, "200 K": 0.138, "250 K": 0.14, "300 K": 0.141, "400 K": 0.142, "500 K": 0.142, "600 K": 0.142}, "notes_on_the_results": {"cautions": ["In cells 3 and 6, some interpolated modes away from Γ are imaginary, and are left out."]}}, "minimum_thermal_conductivity": {"method": "Cahill and Pohl's formula, for comparison, with the speeds of sound from Voigt's averages of VASP's r²SCAN+rVV10 elastic constants. For those a learned potential proposed how the ions follow a strain.", "known_error": "It reads high. For about 35 chalcogenides, the value at 300 K was a median 1.3 times the measured one, and 1.1 to 2.1 for eight in ten. Such cells' Young's moduli average about 14% under the measured ones, so the speeds are probably a little low.", "longitudinal_and_transverse_speeds_km_per_s": [2.09, 1.1], "at_300_k_w_per_m_k": 0.24, "at_high_temperature_w_per_m_k": 0.25}, "thermodynamics": {"method": "Our harmonic sums over the same r²SCAN+rVV10 modes of our DFT code, at constant volume.", "known_error": "They weren't checked against measurements. They leave out anharmonicity, expansion, the glass transition and the configurational entropy.", "heat_capacity_j_per_g_k": {"100 K": 0.227, "150 K": 0.268, "200 K": 0.288, "250 K": 0.299, "300 K": 0.305, "400 K": 0.312, "500 K": 0.315, "600 K": 0.316}, "vibrational_entropy_at_300_k_j_per_k_and_mole_of_atoms": 43.0, "zero_point_energy_mev_per_atom": 25.4}, "vibrations": {"method": "Our sums over the same harmonic r²SCAN+rVV10 modes and Allen–Feldman diffusivities of our DFT code, with the cells pooled. A participation ratio is 1 where all atoms share a mode's energy equally.", "known_error": "They weren't checked against measurements. In four cells of various glasses, VASP's wavenumbers agreed within about 5 cm⁻¹ (root mean square). So small a cell describes the lowest band poorly, and overstates a localised mode's participation ratio.", "columns": ["per cent of the modes", "their mean diffusivity in mm²/s", "per cent of the conductivity at 300 K", "their mean participation ratio at Γ", "per cent of the infrared intensity at Γ, by the Born charges of cells 1, 2, 3, 4 and 5"], "by_wavenumber_per_cm": {"0 to 20": [3.6, 0.392, 14.0, 0.45, 0.3], "20 to 40": [10.3, 0.255, 25.8, 0.5, 1.0], "40 to 60": [11.5, 0.178, 20.0, 0.48, 2.0], "60 to 80": [10.6, 0.132, 13.7, 0.44, 3.4], "80 to 100": [9.3, 0.096, 8.7, 0.4, 3.3], "100 to 120": [9.0, 0.072, 6.2, 0.35, 3.6], "120 to 140": [5.7, 0.037, 2.0, 0.24, 2.6], "140 to 160": [2.3, 0.013, 0.3, 0.1, 1.8], "160 to 180": [0.4, 0.008, 0.0, 0.05, 0.9], "180 to 200": [1.7, 0.016, 0.3, 0.08, 8.4], "200 to 220": [6.2, 0.035, 2.0, 0.17, 29.6], "220 to 240": [9.3, 0.037, 3.1, 0.21, 22.5], "240 to 260": [9.7, 0.028, 2.4, 0.22, 10.7], "260 to 280": [8.6, 0.021, 1.6, 0.16, 7.6], "280 to 300": [1.7, 0.008, 0.1, 0.07, 2.0], "300 to 320": [0.1, 0.0, 0.0, 0.02, 0.0], "320 to 340": [0.1, 0.0, 0.0, 0.02, 0.2]}}, "dielectric_response": {"method": "Perturbation theory in r²SCAN+rVV10 by our DFT code, on one shifted k-point, with the ions' part from the harmonic modes at Γ. One soft mode can dominate that part in a cell, so these are medians over cells 1, 2, 3, 4 and 5.", "known_error": "These weren't checked against measurements, and defect levels in a quenched cell's gap can inflate them. In 99 chalcogenide cells the electronic constant was a median 6% above that of a method in VASP, and the static one 9%. In cell 3, the program warned that the k-points may be too few for this response.", "electronic_dielectric_constant": 7.95, "static_dielectric_constant": 11.1, "mean_born_charges_e": {"As": 1.68, "Se": -0.65}}, "run_times": ["r²SCAN+rVV10 relaxation, perturbation theory with a field and Allen–Feldman sums in our DFT code, 5 runs (100 atoms): 1,120 to 1,308 s each on 16 vCPUs (AMD EPYC).", "r²SCAN+rVV10 relaxation, perturbation theory and Allen–Feldman sums in our DFT code (100 atoms): 1,003 s on 16 vCPUs (AMD EPYC)."]}